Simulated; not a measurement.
{"formula": "CsMnMoCl6", "space_group": "P312", "property": "refractive index and optical absorption", "method": {"name": "r²SCAN+U+rVV10 by independent particles, moved to HSE06's gap, without excitons, local fields, phonons or spin–orbit coupling", "program": "dft", "known_error": "We have no test on magnets, and in our tests on 54 other crystals with direct gaps over 1.2 eV, it missed the refractive index measured below the gap by 3% on average."}, "notes": ["In a magnet one shift for all transitions is crude, and those within an ion's own shell, which colour many such crystals, are missing.", "The onsets share the error of HSE06's gap. In our tests on 44 magnetic insulators of 3d metals, HSE06 missed the measured gap, mostly an edge of absorption, by 0.7 eV on average, and was usually too wide.", "Coordinates of k are in the reciprocal axes of the conventional cell.", "The remaining notes are on the crystal's structure and ground state.", "r²SCAN+U+rVV10 can choose the wrong magnetic order, or give one to a crystal that really has none."], "caution": "The crystal's structure or ground state is in some doubt; see the notes after the results.", "values": {"refractive_index_at_long_wavelengths": 1.74, "electronic_permittivity": 3.01, "refractive_index_at_589_nm": 1.77, "refractive_index_at_589_nm_by_polarisation": {"across c": 1.77, "along c": 1.76}, "birefringence_at_long_wavelengths": 0.01, "birefringence_at_589_nm": 0.013, "abbe_number": 31, "onset_of_direct_absorption_at_1_per_μm_eV": 4.19, "onset_above_band_gap_eV": 0.53, "onset_of_direct_absorption_at_10_per_μm_eV": 5.61, "direct_absorption_at_589_nm_per_μm": 0, "efficiency_of_an_ideal_solar_cell_0.5_μm_thick_by_direct_absorption_percent": 0.0}, "structure": {"cell": {"a": 6.462, "c": 7.814}, "sites": [["Cs", "1a", 0, 0, 0], ["Mn", "1d", "1/3", "2/3", 0.5], ["Mo", "1f", "2/3", "1/3", 0.5], ["Cl", "6l", 0.3671, 0.0077, 0.6821]], "relaxed_in": "r²SCAN+U+rVV10 (U = 1.7 eV on Mn and 2.7 eV on Mo)", "starting_structure": "a calculated one from the Alexandria database"}, "ground_state": {"method": "r²SCAN+U+rVV10", "program": "dft", "energy_above_hull_meV_per_atom": 30, "magnetic_order": "ferromagnetic", "kind_of_order_is_decided_in_this_method": false}, "notes_on_the_results": {"notes": ["Every transition is moved up by 0.38 eV, which makes the least direct gap 4.08 eV, as in HSE06. The band gap in HSE06 is 3.65 eV, and without a phonon or the flip of a spin nothing is absorbed between the two.", "The transition across r²SCAN+U+rVV10's least direct gap, at a point near k = (0.67, −0.33, 0.08), is forbidden or nearly so: its Kane energy 2|p|²/m is under 0.01 eV. The first transition at that point whose mean Kane energy is 1 eV or more lies 1.97 eV higher.", "The polarisations' onsets lie close together: their spread, from where one reaches 1 per μm to where all do, is 0.04 eV.", "Up to 11 eV, the mean ε₂, smoothed by 0.1 eV, has peaks of 0.23 at 4.6 eV, 3.6 at 6.3 eV, 2.8 at 7.1 eV and 2.8 at 8.4 eV.", "The remaining notes are on the crystal's structure and ground state.", "The magnetic order is undecided, since the lowest states are too close to rank with confidence.", "The gap depends on the order: in r²SCAN+U+rVV10 and on the same k-points, another state, with opposed spins and no net moment, has a gap that is 0.05 eV wider.", "The gap in r²SCAN+U+rVV10 may be too narrow, but a U on Mo or W can also open a gap in a crystal that is really a metal."]}, "run_times": {"this_property": ["HSE06 single point with band energies (9 atoms, 3×3×3 k-mesh, bands at 6 k-points, spin-polarised): 49 s on 16 vCPUs (Intel Xeon).", "PBEsol+U single point (9 atoms, 12 k-points, spin-polarised): 8 s on 4 vCPUs (Intel Xeon).", "HSE06 single point (9 atoms, 3×3×3 k-mesh, spin-polarised): 26 s on 16 vCPUs (Intel Xeon).", "r²SCAN+U+rVV10 single point with independent-particle optics (9 atoms, 192 k-points, 104 bands, k·p interpolation between the k-points, spin-polarised): 50 s on 16 vCPUs (Intel Xeon).", "r²SCAN+U+rVV10 single point with independent-particle optics (9 atoms, 192 k-points, 1 k-point for the optics, 34 empty bands, spin-polarised): 43 s on 16 vCPUs (Intel Xeon).", "Together these used 45 vCPU-minutes."]}}